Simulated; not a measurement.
{"formula": "AgCuCdSiSe4", "space_group": "I-4", "property": "point defect", "of": {"defect": "interstitial H"}, "method": {"name": "HSE06 supercell at one k-point, with the atoms held where r²SCAN left them after a search in PBEsol, and corrected for its size", "program": "VASP 6.6.1, with our DFT code for the band gap and the permittivities, and pydefect 0.10.1 for the correction", "known_error": "Hydrogen's levels were 0.09 eV from measured ones on average in eight semiconductors."}, "notes": ["Charges from +1 to −1 were calculated, in a supercell of 48 atoms whose images lie 10.8 Å apart. There, at one mean-value k-point, away from Γ, VASP relaxed eleven defect structures with PBEsol, and then, with r²SCAN, the best at each charge that the defect held. A relaxation stops, often at its first step in the second functional, once it is predicted to gain under 4 meV more in the first or 8 meV in the second, and that gain is counted. One that runs out of steps may have up to 50 meV left. The size correction (after Kumagai and Oba) uses a static permittivity of 10.1 to 11.6 by axis.", "Only its likeliest places were calculated, so a lower one may have been missed. Only the nearest neighbours are listed, so longer bonds may be left out.", "The remaining notes are on the crystal's structure and ground state.", "r²SCAN puts Cu's and Ag's filled d levels too high, so such a compound's gap is typically 0.6 to 1.1 eV too narrow, and can close."], "values": {"host_band_gap_eV": 1.37, "stable_charges": [1, -1], "transition_levels": [{"charges": "+1/-1", "above_valence_band_eV": 1.03, "below_conduction_band_eV": 0.34}]}, "structure": {"cell": {"a": 5.832, "c": 11.269}, "sites": [["Ag", "2a", 0, 0, 0], ["Cu", "2b", 0, 0, 0.5], ["Cd", "2c", 0, 0.5, 0.25], ["Si", "2d", 0, 0.5, 0.75], ["Se", "8g", 0.2054, 0.2622, 0.6265]], "relaxed_in": "r²SCAN", "starting_structure": "a calculated one from the Open Quantum Materials Database"}, "ground_state": {"method": "r²SCAN", "program": "our DFT code", "energy_above_hull_meV_per_atom": 12, "magnetic_order": "none"}, "notes_on_the_results": {"notes": ["VASP then ran HSE06 on two of the defect's structures and on the perfect cell, with the atoms held. Those are the states that were stable in r²SCAN or might become so, and the hybrid hasn't tested any other charge. The valence-band top is the perfect cell's highest level, moved by r²SCAN's step from its k-point to the true top, and the gap of 1.4 eV is HSE06's by our DFT code.", "As the Fermi level rises through the gap, the defect's charge goes from +1 to −1. (+1/−1) lies 1.03 eV above the valence-band top and 0.34 eV below the conduction-band bottom. It takes more than one electron at once (negative U), and there the charge 0 lies 0.33 eV higher by a hydrogen-like estimate.", "Counting from the valence-band top, the study from r²SCAN's energies, in the same gap, has (+1/−1) at 0.96 eV.", "At a charge of +1, it has 1 Se at 1.54 Å. At a charge of −1, it has 1 Si at 1.49 Å, and one Si atom has moved 0.7 Å towards it."]}, "run_times": {"this_property": ["Our DFT code, r²SCAN single point (8 atoms, 4×4×4 k-mesh): 8 s on 4 vCPUs (AMD EPYC).", "Our DFT code, HSE06 single point with band energies (8 atoms, 75 k-points, bands at 1 k-point): 58 s on 16 vCPUs (AMD EPYC).", "Our DFT code, r²SCAN single point with band energies (8 atoms, 5×5×5 k-mesh, bands at 4 k-points): 15 s on 4 vCPUs (AMD EPYC).", "Our DFT code, r²SCAN DFPT Γ-point phonons, permittivity and Born charges with their ground state (8 atoms, 200 k-points, further k-points of its own for the field's response): 75 s on 16 vCPUs (AMD EPYC).", "pydefect, finite-size charge corrections, 14 runs: 2 to 3 s each on 4 vCPUs (AMD EPYC), summing to 38 s.", "Its runs, timed or not, include those on the perfect crystal, and the semilocal search for the defect's structures."]}}